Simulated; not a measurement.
{"formula": "Ba2V3O8(OH)", "space_group": "P2_1/m", "property": "band gap and magnetic moments under pressure", "method": {"name": "r²SCAN+U (U = 1 eV on V), from cells of slightly less and more volume with the shape and atoms relaxed, at 0 K", "program": "dft", "known_error": "In our tests of r²SCAN on nine mostly stiff crystals without moments, the gap's dE/d ln V was on average 1.0 eV from the measured one and its dE/dP 7 meV per GPa, though a soft crystal's error per GPa can be many times that, and those tests say nothing of a magnet's slopes."}, "notes": ["The remaining notes are on the crystal's structure and ground state.", "In our tests on oxides, the gap in r²SCAN with a U missed measured ones by 0.5 eV on average, and was about as often too wide as too narrow.", "r²SCAN+U can choose the wrong magnetic order, or give one to a crystal that really has none."], "caution": "Some of these results are doubtful; see the notes after them.", "structure": {"cell": {"a": 7.887, "b": 6.154, "c": 9.18, "beta": 112.9}, "sites": [["Ba", "2e", 0.2624, 0.25, 0.7546], ["Ba", "2e", 0.6778, 0.25, 0.5878], ["V", "2a", 0, 0, 0], ["V", "2e", 0.0484, 0.25, 0.3339], ["V", "2e", 0.4361, 0.25, 0.1711], ["O", "2e", 0.1934, 0.25, 0.0483], ["O", "2e", 0.2699, 0.25, 0.4577], ["O", "2e", 0.5516, 0.25, 0.0507], ["O", "2e", 0.8243, 0.25, 0.9357], ["O", "2e", 0.9228, 0.25, 0.4447], ["O", "4f", 0.0071, 0.0125, 0.2189], ["O", "4f", 0.498, 0.03, 0.2909], ["H", "2e", 0.7229, 0.25, 0.9731]], "relaxed_in": "r²SCAN+U (U = 1 eV on V)", "starting_structure": "a measured one from the Crystallography Open Database"}, "values": {"gap_slope_with_pressure_meV_per_GPa": -5.4, "gap_slope_with_log_volume_eV": 0.44, "least_direct_gap_slope_with_log_volume_eV": 0.35, "log_moment_slope_with_log_volume": 0.17, "hydrostatic_bulk_modulus_GPa": 81.3}, "ground_state": {"method": "r²SCAN+U", "program": "dft", "energy_above_hull_meV_per_atom": 0, "band_gap_eV": 1.65, "magnetic_order": "antiferromagnetic"}, "notes_on_the_results": {"notes": ["With 2% less and more volume (steps of 0.02 in ln V), and the shape and atoms relaxed, in the same magnetic order, the pressure changes by +1.73 and −1.53 GPa, which is a bulk modulus of 81.3 GPa. Each 1% of volume changes a by 0.36%, b by 0.37% and c by 0.22%, and the angles too.", "The r²SCAN+U gap changes by −10 meV when squeezed and by +8 meV when stretched, so dE/d ln V is 0.44 eV and dE/dP is −5.4 meV per GPa.", "The least direct gap changes by −7 meV when squeezed and by +7 meV when stretched, so its dE/d ln V is 0.35 eV and its dE/dP is −4.3 meV per GPa.", "The integral of the spin density's size, which is 0.14 μB per atom, changes by −0.34% when squeezed and by +0.32% when stretched, so d ln m/d ln V is 0.17.", "A slope of under 1 eV in the volume is within the method's error, so even its sign is unsure."]}, "run_times": {"this_property": ["r²SCAN+U relaxation in a fixed cell, 9 runs (30 atoms, 100 k-points, spin-polarised): from 1.7 min (4 steps) to 3.3 min (6 steps) on 16 vCPUs, summing to 22 min.", "r²SCAN+U single point with band energies, 3 runs (30 atoms, 100 k-points, bands at 53 k-points, spin-polarised): 47 to 79 s each on 16 vCPUs (AMD EPYC), summing to 3.2 min.", "Together these used 6.7 vCPU-hours."]}}